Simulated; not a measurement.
{"formula": "CeWO4Cl", "space_group": "P2_1/c", "property": "a calculation that gave no result", "of": "each d shell's own U and V, and the gap and moments with them", "method": {"name": "linear response for U and V in r²SCAN, starting from the crystal as relaxed in r²SCAN+U (U = 1 eV on Ce and 3 eV on W)", "program": "dft", "settings": {"element": "W"}, "in_general": "U, the repulsion within a d shell, and V, that with the ligands' p shells, come from their occupations' response to shifted levels, self-consistently in r²SCAN, on the ground state's structure and magnetic order. A U belongs to its functional and orbitals, here the 2+ ions'. Gaps missed measured ones by 0.4 eV on average in chlorides, bromides and chalcogenides, and 1 in oxides. MnF₂'s is over 3 eV too narrow. The DFT code calculates the states, their responses and each U and V. Our own scripts take means, gaps and orbitals' shares from its outputs, and the middle of any V that it gives only as a range."}, "notes": ["Its times may leave out other runs that it had begun."], "structure": {"cell": {"a": 19.69, "b": 5.961, "c": 7.734, "beta": 101.31}, "sites": [["Ce", "4e", 0.1049, 0.193, 0.1787], ["Ce", "4e", 0.3951, 0.6947, 0.574], ["W", "4e", 0.1776, 0.7486, 0.4875], ["W", "4e", 0.3225, 0.248, 0.8104], ["O", "4e", 0.1333, 0.0188, 0.4734], ["O", "4e", 0.1353, 0.0138, 0.91], ["O", "4e", 0.1701, 0.6854, 0.7148], ["O", "4e", 0.2321, 0.2482, 0.241], ["O", "4e", 0.2679, 0.7419, 0.0091], ["O", "4e", 0.3295, 0.1851, 0.0449], ["O", "4e", 0.3652, 0.5136, 0.2759], ["O", "4e", 0.3667, 0.5186, 0.8398], ["Cl", "4e", 0.0103, 0.734, 0.6311], ["Cl", "4e", 0.4896, 0.234, 0.1206]], "relaxed_in": "r²SCAN+U (U = 1 eV on Ce and 3 eV on W)", "starting_structure": "a measured one from the Crystallography Open Database"}, "notes_on_the_results": {"notes": ["The linear response did not settle on one U and V."]}, "run_times": {"this_calculation": ["r²SCAN+U+V self-consistent Hubbard parameters by finite-difference linear response with ground states and bands, with its SCF unconverged (56 atoms, 4 k-points, spin-polarised): 19 min on 60 vCPUs (AMD EPYC)."]}}